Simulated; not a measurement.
{"formula": "Sc3ZrSn2", "space_group": "P-4m2", "property": "a calculation that gave no result", "of": {"calculation": "magnetocrystalline anisotropy", "settings": {"functional": "r2SCAN", "self-consistent": false}}, "method": {"name": "magnetocrystalline anisotropy, for the crystal as relaxed in r²SCAN", "program": "dft"}, "notes": ["The remaining notes are on the crystal's structure and ground state.", "r²SCAN can give a metal moments that are too large, or that the real one lacks, and can choose the wrong order."], "structure": {"cell": {"a": 4.257, "c": 7.885}, "sites": [["Sc", "1a", 0, 0, 0], ["Sc", "2g", 0, 0.5, 0.3379], ["Zr", "1b", 0.5, 0.5, 0], ["Sn", "2g", 0, 0.5, 0.7186]], "relaxed_in": "r²SCAN", "starting_structure": "a calculated one from the Alexandria database"}, "ground_state": {"method": "r²SCAN", "program": "dft", "energy_above_hull_meV_per_atom": 28, "magnetic_order": "antiferromagnetic"}, "notes_on_the_results": {"notes": ["The anisotropy is not settled, since the spins' response to spin–orbit coupling could not be solved."]}, "run_times": {"this_calculation": ["r²SCAN single point with force-theorem magnetic anisotropy, stopped by an error (12 atoms, 150 k-points, spin-polarised): 2.0 min on 16 vCPUs (AMD EPYC)."]}}